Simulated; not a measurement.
{"material": "ZrSi₂ on AlSb(001)", "family": "semiconductors under one contact", "design": {"semiconductor": "AlSb", "face": "(001)", "contact": "ZrSi2"}, "name": "ZrSi₂ on AlSb(001)", "semiconductor": "AlSb", "semiconductor_face": "(001)", "contact": "ZrSi2", "contact_structure": "C49", "contact_space_group": "Cmcm", "spin": "none, so any magnetic order is left out", "terminating_element": null, "segregated_element": null, "method": "Periodic cells of alternating semiconductor and contact, each with two interfaces and its own orientation of the contact, which takes the strain. The learned potential PET-MAD chose each cell's endings and arrangement. Our DFT code then relaxed all but the semiconductor's middle in r²SCAN (PAW, 480 eV). A barrier joins r²SCAN's Fermi level to the bulk's HSE06 band edges through the electrostatic potential in that middle, with spin–orbit coupling in the valence edge. It and the interface energy are means of the cell's two interfaces. The interface energy is against the bulk semiconductor and the strained contact, whose strain energy is the learned potential's, at the chemical potentials given, which are in the middle of any range that is left free, and against the pure element for any added atoms. That with no reservoir has each cell at the potentials that favour it least, of those that the two crystals allow. A relaxation has settled once its forces are under 0.12 eV/Å and the next step promises under 0.03 eV, or once they are under 0.35 eV/Å and two steps have gained under 0.03 eV.", "check_against_measurements": {"summary": "The calculated electron barriers were compared with 84 published values, for cleanly laid metals and a few silicides on 16 semiconductors, and their difference between two semiconductors under one contact was 0.42 eV off (root mean square), or 0.38 eV without two partly finished cases. Diamond, SiC, GaN and ZnO were then set aside, as their barriers had been 0.6 to 1.2 eV off in separate checks of changing the contact, and on the other eleven it was 0.30 eV off, against 0.58 eV for predicting none, with barriers that were 0.16 eV too low on average, and nearly 0.4 eV on ZnS, ZnTe and CdTe. The difference between two contacts on one III–V crystal was worse than predicting none, and so was that between two nitrides or other such compounds on Si or Ge. On Ge, counting a later comparison, six of the seven contacts that were calculated under 0.35 eV measure 0.49 to 0.60. The ordered alloys, InAs, GaSb, AlSb, AlP, BP, BAs, BeTe, CdSe, the polar faces of CdS, compound contacts on any of these but Si and Ge, hole barriers, interface energies and the effect of changing the face are unchecked.", "properties": {"electron barrier": {"bar": "missed, with an error in a change of 0.42 eV, against a bar of 0.40 and 1.50 for predicting no change, once two partly finished cases are counted", "least_change_taken_as_resolved": "0.45 eV"}}, "failed": {"a barrier's change between two contacts on one III–V crystal": "an error in a change of 0.22 eV, against a bar of 0.40 and 0.17 for predicting no change", "a barrier's change between two nitrides or other such compounds on Si or Ge": "an error in a change of 0.36 eV, against a bar of 0.40 and 0.26 for predicting no change"}}, "notes": ["with one cell, the barrier is that of the arrangement found, and another search could give a different one", "every interface is clean and at 0 K; the search lets the outer 3 to 4 Å of each crystal mix, which for a reactive metal can take up most or all of the contact, as that may be only 11 Å thick", "the search is short and can miss the lowest arrangement, and the barriers have no image lowering or band bending", "the k-mesh is shifted to leave out the zone's centre, so states at a band's very edge aren't sampled; a negative barrier means that the Fermi level lies in the band, and its size is rough", "VASP supplied the band edges' small steps from the k-mesh to the true extrema, and the spin–orbit shift"], "caution": "Some of these results are doubtful; see the notes after them.", "electron_barrier_eV": 0.67, "hole_barrier_eV": 0.9, "hse06_band_gap_eV": 1.57, "interface_energy_J_per_m2": 0.66, "interface_energy_with_no_reservoir_J_per_m2": 1.51, "values_are": "means over the cells", "cells_without_a_result": 0, "barrier_standard_error_eV": 0.14, "barrier_standard_error_is": "from the 0.14 eV by which such a contact's cells usually scatter", "chemical_potentials_against_the_elements_eV": {"Al": -0.27, "Sb": -0.27, "Zr": -0.99, "Si": -0.5}, "cells": [{"contact_face": "(010)", "contact_strains_percent": [6.6, 6.0], "area_angstrom2": 76.4, "formula": "Al33Sb37Si50Zr32", "electron_barrier_eV": 0.67, "hole_barrier_eV": 0.9, "interface_energy_J_per_m2": 0.66, "k_mesh": [4, 4, 1], "largest_force_eV_per_angstrom": 0.117, "relaxation_settled": true, "thickest_mixed_layer_angstrom": 0.5, "contact_atoms": 82, "contact_atoms_over_3.6_angstrom_from_the_semiconductors": 62, "structure_from_the_learned_potential": {"lattice_angstrom": [[8.74, 0.0, 0.0], [0.0, 8.74, 0.0], [-3.976, -0.644, 46.729]], "species": ["Zr", "Zr", "Zr", "Zr", "Zr", "Si", "Si", "Si", "Si", "Si", "Si", "Si", "Si", "Si", "Si", "Zr", "Zr", "Zr", "Zr", "Zr", "Sb", "Sb", "Zr", "Sb", "Sb", "Sb", "Al", "Al", "Al", "Al", "Sb", "Sb", "Sb", "Sb", "Al", "Al", "Al", "Al", "Sb", "Sb", "Sb", "Sb", "Al", "Al", "Al", "Al", "Sb", "Sb", "Sb", "Sb", "Al", "Al", "Al", "Al", "Sb", "Sb", "Sb", "Sb", "Al", "Al", "Al", "Al", "Sb", "Sb", "Sb", "Sb", "Al", "Al", "Al", "Al", "Sb", "Sb", "Sb", "Sb", "Al", "Al", "Al", "Al", "Sb", "Sb", "Sb", "Sb", "Al", "Al", "Al", "Al", "Sb", "Sb", "Sb", "Zr", "Sb", "Al", "Zr", "Zr", "Zr", "Zr", "Zr", "Si", "Si", "Si", "Si", "Si", "Si", "Si", "Si", "Si", "Si", "Zr", "Zr", "Zr", "Zr", "Zr", "Si", "Si", "Si", "Si", "Si", "Si", "Si", "Si", "Si", "Si", "Zr", "Zr", "Zr", "Zr", "Zr", "Si", "Si", "Si", "Si", "Si", "Si", "Si", "Si", "Si", "Si", "Zr", "Zr", "Zr", "Zr", "Zr", "Si", "Si", "Si", "Si", "Si", "Si", "Si", "Si", "Si", "Si"], "cartesian_positions_angstrom": [[8.726, 2.576, -18.471], [1.788, 7.792, -18.449], [3.506, 4.318, -18.445], [6.963, 6.064, -18.437], [5.234, 0.804, -18.436], [2.648, 1.684, -17.779], [7.831, 8.698, -17.73], [6.12, 3.444, -17.702], [0.898, 5.155, -17.68], [4.36, 6.925, -17.512], [0.918, 0.804, -16.411], [4.37, 2.537, -16.287], [7.854, 4.341, -16.184], [6.138, 7.853, -16.096], [2.597, 6.003, -16.05], [8.702, 6.951, -15.709], [1.737, 3.339, -15.628], [7.119, 1.719, -15.566], [5.207, 5.1, -15.506], [3.529, 8.695, -15.412], [0.806, 0.33, -13.809], [4.515, 2.264, -13.472], [6.469, 8.351, -13.431], [4.142, 6.537, -13.168], [0.006, 3.23, -13.135], [8.61, 6.138, -12.901], [2.258, 2.32, -11.749], [6.614, 2.227, -11.755], [2.108, 6.53, -11.447], [6.3, 6.398, -11.432], [2.203, 0.115, -10.144], [6.608, 0.011, -10.125], [2.232, 4.344, -9.967], [6.465, 4.23, -9.96], [4.376, 0.043, -8.57], [0.054, 0.02, -8.532], [-0.003, 4.348, -8.504], [4.338, 4.351, -8.376], [4.379, 6.61, -6.977], [4.369, 2.147, -6.924], [0.001, 6.558, -6.994], [-0.006, 2.178, -6.959], [6.555, 2.185, -5.408], [6.555, 6.555, -5.408], [2.185, 2.185, -5.408], [2.185, 6.555, -5.408], [6.555, 4.37, -3.863], [6.555, 0.0, -3.863], [2.185, 4.37, -3.863], [2.185, 0.0, -3.863], [0.0, 0.0, -2.318], [0.0, 4.37, -2.318], [4.37, 0.0, -2.318], [4.37, 4.37, -2.318], [0.0, 2.185, -0.772], [0.0, 6.555, -0.772], [4.37, 2.185, -0.772], [4.37, 6.555, -0.772], [2.185, 6.555, 0.772], [2.185, 2.185, 0.772], [6.555, 6.555, 0.772], [6.555, 2.185, 0.772], [2.185, 0.0, 2.318], [2.185, 4.37, 2.318], [6.555, 0.0, 2.318], [6.555, 4.37, 2.318], [4.37, 4.37, 3.863], [4.37, 0.0, 3.863], [0.0, 4.37, 3.863], [0.0, 0.0, 3.863], [4.37, 6.555, 5.408], [4.37, 2.185, 5.408], [0.0, 6.555, 5.408], [0.0, 2.185, 5.408], [6.566, 2.147, 6.966], [6.569, 6.546, 6.923], [2.174, 2.182, 6.958], [2.169, 6.619, 6.917], [2.169, 4.437, 8.45], [6.605, 8.681, 8.503], [6.596, 4.375, 8.488], [2.107, 8.744, 8.537], [4.366, 8.586, 9.904], [4.337, 4.464, 9.959], [0.072, 4.431, 10.074], [8.704, 8.592, 10.176], [4.533, 2.094, 11.275], [8.632, 2.187, 11.603], [4.429, 6.602, 11.686], [6.394, 4.363, 11.92], [0.123, 6.48, 11.962], [2.3, 3.129, 12.379], [2.93, 5.452, 13.99], [6.518, 7.052, 14.003], [1.174, 0.207, 14.077], [4.729, 1.974, 14.146], [8.307, 3.652, 14.22], [3.854, 8.073, 14.551], [5.67, 4.513, 14.587], [7.331, 0.992, 14.634], [0.366, 6.299, 14.816], [2.152, 2.762, 14.828], [5.615, 0.13, 16.139], [2.145, 7.202, 16.154], [3.908, 3.722, 16.174], [0.359, 1.853, 16.21], [7.344, 5.416, 16.226], [4.743, 6.303, 16.927], [6.499, 2.78, 16.954], [3.016, 1.033, 16.961], [8.229, 8.018, 16.972], [1.278, 4.554, 16.976], [1.252, 0.159, 19.037], [4.754, 1.914, 19.036], [3.013, 5.421, 19.04], [8.245, 3.658, 19.034], [6.483, 7.148, 19.041], [3.887, 8.029, 19.06], [7.378, 1.044, 19.061], [5.631, 4.552, 19.053], [2.138, 2.788, 19.06], [0.389, 6.289, 19.078], [2.141, 7.161, 21.147], [5.628, 0.164, 21.145], [3.888, 3.666, 21.141], [0.387, 1.912, 21.14], [7.371, 5.406, 21.14], [3.01, 1.043, 21.874], [6.505, 2.787, 21.875], [4.758, 6.285, 21.878], [1.262, 4.536, 21.871], [8.253, 8.03, 21.873], [1.263, 0.168, 23.363], [4.757, 1.918, 23.368], [3.01, 5.411, 23.367], [8.254, 3.666, 23.364], [6.508, 7.16, 23.368], [2.131, 2.791, 24.094], [5.632, 4.541, 24.1], [3.883, 8.031, 24.101], [0.392, 6.286, 24.09], [7.384, 1.041, 24.096], [0.388, 1.91, 26.173], [3.869, 3.678, 26.178], [2.132, 7.162, 26.182], [7.38, 5.399, 26.18], [5.636, 0.149, 26.168], [3.004, 1.046, 26.196], [6.528, 2.789, 26.201], [4.761, 6.287, 26.208], [1.274, 4.545, 26.202], [8.261, 8.037, 26.194]]}, "structure_relaxed_in_r2scan": {"lattice_angstrom": [[8.74, 0.0, 0.0], [0.0, 8.74, 0.0], [-3.983, -0.655, 46.722]], "species": ["Zr", "Zr", "Zr", "Zr", "Zr", "Si", "Si", "Si", "Si", "Si", "Si", "Si", "Si", "Si", "Si", "Zr", "Zr", "Zr", "Zr", "Zr", "Sb", "Sb", "Zr", "Sb", "Sb", "Sb", "Al", "Al", "Al", "Al", "Sb", "Sb", "Sb", "Sb", "Al", "Al", "Al", "Al", "Sb", "Sb", "Sb", "Sb", "Al", "Al", "Al", "Al", "Sb", "Sb", "Sb", "Sb", "Al", "Al", "Al", "Al", "Sb", "Sb", "Sb", "Sb", "Al", "Al", "Al", "Al", "Sb", "Sb", "Sb", "Sb", "Al", "Al", "Al", "Al", "Sb", "Sb", "Sb", "Sb", "Al", "Al", "Al", "Al", "Sb", "Sb", "Sb", "Sb", "Al", "Al", "Al", "Al", "Sb", "Sb", "Sb", "Zr", "Sb", "Al", "Zr", "Zr", "Zr", "Zr", "Zr", "Si", "Si", "Si", "Si", "Si", "Si", "Si", "Si", "Si", "Si", "Zr", "Zr", "Zr", "Zr", "Zr", "Si", "Si", "Si", "Si", "Si", "Si", "Si", "Si", "Si", "Si", "Zr", "Zr", "Zr", "Zr", "Zr", "Si", "Si", "Si", "Si", "Si", "Si", "Si", "Si", "Si", "Si", "Zr", "Zr", "Zr", "Zr", "Zr", "Si", "Si", "Si", "Si", "Si", "Si", "Si", "Si", "Si", "Si"], "cartesian_positions_angstrom": [[8.732, 2.574, -18.476], [1.775, 7.8, -18.449], [3.493, 4.324, -18.454], [6.957, 6.058, -18.425], [5.241, 0.808, -18.441], [2.631, 1.69, -17.758], [7.809, 8.674, -17.706], [6.131, 3.432, -17.725], [0.907, 5.17, -17.679], [4.357, 6.934, -17.533], [0.876, 0.805, -16.409], [4.376, 2.551, -16.296], [7.868, 4.34, -16.196], [6.148, 7.822, -16.092], [2.609, 6.008, -16.034], [8.722, 6.941, -15.685], [1.761, 3.371, -15.605], [7.086, 1.712, -15.553], [5.218, 5.105, -15.531], [3.53, 8.694, -15.421], [0.837, 0.295, -13.783], [4.414, 2.233, -13.491], [6.515, 8.354, -13.434], [4.171, 6.543, -13.172], [0.036, 3.238, -13.126], [8.588, 6.101, -12.895], [2.221, 2.311, -11.73], [6.604, 2.232, -11.843], [2.107, 6.531, -11.492], [6.31, 6.409, -11.421], [2.198, 0.096, -10.131], [6.599, 0.039, -10.133], [2.229, 4.354, -9.97], [6.461, 4.216, -9.985], [4.38, 0.046, -8.578], [0.04, 0.011, -8.547], [-0.012, 4.344, -8.516], [4.341, 4.35, -8.39], [4.381, 6.608, -6.969], [4.369, 2.148, -6.919], [-0.003, 6.555, -6.984], [-0.006, 2.171, -6.956], [6.555, 2.185, -5.408], [6.555, 6.555, -5.408], [2.185, 2.185, -5.408], [2.185, 6.555, -5.408], [6.555, 4.37, -3.863], [6.555, 0.0, -3.863], [2.185, 4.37, -3.863], [2.185, 0.0, -3.863], [0.0, 0.0, -2.318], [0.0, 4.37, -2.318], [4.37, 0.0, -2.318], [4.37, 4.37, -2.318], [0.0, 2.185, -0.772], [0.0, 6.555, -0.772], [4.37, 2.185, -0.772], [4.37, 6.555, -0.772], [2.185, 6.555, 0.772], [2.185, 2.185, 0.772], [6.555, 6.555, 0.772], [6.555, 2.185, 0.772], [2.185, 0.0, 2.318], [2.185, 4.37, 2.318], [6.555, 0.0, 2.318], [6.555, 4.37, 2.318], [4.37, 4.37, 3.863], [4.37, 0.0, 3.863], [0.0, 4.37, 3.863], [0.0, 0.0, 3.863], [4.37, 6.555, 5.408], [4.37, 2.185, 5.408], [0.0, 6.555, 5.408], [0.0, 2.185, 5.408], [6.563, 2.195, 6.977], [6.57, 6.573, 6.935], [2.182, 2.199, 6.961], [2.175, 6.642, 6.919], [2.195, 4.465, 8.442], [6.573, 8.723, 8.48], [6.66, 4.421, 8.499], [2.131, 8.769, 8.516], [4.364, 8.589, 9.956], [4.383, 4.499, 9.915], [0.156, 4.551, 10.13], [8.699, 8.661, 10.104], [4.56, 2.15, 11.255], [8.617, 2.257, 11.567], [4.454, 6.561, 11.716], [6.5, 4.404, 11.882], [0.055, 6.703, 11.963], [2.297, 3.102, 12.427], [2.946, 5.414, 14.08], [6.523, 7.015, 14.032], [1.204, 0.162, 14.154], [4.729, 1.958, 14.126], [8.315, 3.611, 14.243], [3.842, 8.077, 14.568], [5.701, 4.477, 14.598], [7.337, 1.008, 14.645], [0.369, 6.221, 14.881], [2.166, 2.71, 14.857], [5.597, 0.123, 16.131], [2.15, 7.152, 16.215], [3.92, 3.67, 16.192], [0.335, 1.831, 16.245], [7.305, 5.352, 16.259], [4.747, 6.265, 16.95], [6.49, 2.756, 16.994], [2.991, 1.011, 16.993], [8.22, 8.009, 16.981], [1.255, 4.473, 17.02], [1.24, 0.149, 19.053], [4.746, 1.89, 19.064], [3.006, 5.4, 19.048], [8.222, 3.636, 19.065], [6.483, 7.139, 19.053], [3.876, 7.995, 19.065], [7.367, 1.009, 19.069], [5.611, 4.514, 19.073], [2.13, 2.75, 19.083], [0.367, 6.266, 19.066], [2.124, 7.137, 21.152], [5.618, 0.146, 21.163], [3.869, 3.644, 21.164], [0.369, 1.89, 21.167], [7.358, 5.394, 21.157], [3.0, 1.023, 21.87], [6.49, 2.774, 21.867], [4.744, 6.27, 21.865], [1.248, 4.518, 21.863], [8.246, 8.014, 21.864], [1.253, 0.151, 23.39], [4.748, 1.9, 23.395], [2.996, 5.398, 23.386], [8.24, 3.648, 23.392], [6.495, 7.144, 23.393], [2.125, 2.785, 24.098], [5.619, 4.529, 24.102], [3.873, 8.015, 24.104], [0.38, 6.272, 24.09], [7.378, 1.019, 24.096], [0.367, 1.911, 26.177], [3.869, 3.654, 26.182], [2.112, 7.155, 26.187], [7.384, 5.379, 26.183], [5.619, 0.159, 26.171], [3.008, 1.039, 26.188], [6.522, 2.78, 26.184], [4.749, 6.274, 26.2], [1.254, 4.54, 26.208], [8.261, 8.018, 26.201]]}}], "notes_on_the_results": {"notes": ["in cell 1 the two interfaces together are rich in the semiconductor's anions, as the search could choose among a face's endings and add atoms; a real contact with fewer to draw on could have another barrier", "the search could add or remove atoms at the chemical potentials given, as if from a reservoir, and the interface energy includes what that gained; had the two crystals been their only source, with pure elements left over, the same cells would give 1.51 J/m², or less if those elements reacted in turn"]}, "run_times": ["structure search with the learned potential PET-MAD, 2 runs (152 to 191 atoms): 665 to 1,135 s each on 16 vCPUs (AMD EPYC).", "r²SCAN relaxation in our DFT code (152 atoms): 177 s on 16 vCPUs (AMD EPYC).", "r²SCAN single point in our DFT code (152 atoms): 1,335 s on 16 vCPUs (AMD EPYC)."]}